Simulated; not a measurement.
{"formula": "Mg2HgZnSe4", "space_group": "I-42m", "property": "Seebeck coefficient against doping and temperature", "of": {"carriers": "holes"}, "method": {"name": "Boltzmann equation at a constant relaxation time, on r²SCAN's bands with spin–orbit coupling and without rVV10", "program": "The DFT code and BoltzTraP2 26.3.1"}, "notes": ["BoltzTraP2 interpolated the bands from 95 k-points that symmetry leaves distinct, and misses further points near the edges by about 2 meV.", "Each mass is that of one parabolic band with as many holes and the same conductivity or Seebeck coefficient.", "The values without an axis are for grains of all orientations side by side.", "While one sign of carrier conducts, the coefficient depends on how the relaxation time changes with energy, and not on its length. The second set of values has scattering in proportion to the density of states, which in doped crystals missed measurements by more, nearly always falling short, and sometimes had the wrong sign.", "Doping only moves the Fermi level in the static crystal's bands, which is crude at 10²¹ per cm³. Phonon drag and polarons are left out, and whether the crystal can be so doped or so heated isn't calculated.", "The remaining notes are on the crystal's structure and ground state.", "The gap in r²SCAN+rVV10 is typically 20 to 30% too narrow, by our tests.", "With spin–orbit coupling a gap in r²SCAN+rVV10 is usually too narrow, so it needn't be nearer the real one than the gap without."], "caution": "Some of these results are doubtful; see the notes after them.", "structure": {"cell": {"a": 5.936, "c": 11.681}, "sites": [["Mg", "4d", 0, 0.5, 0.25], ["Hg", "2a", 0, 0, 0], ["Zn", "2b", 0, 0, 0.5], ["Se", "8i", 0.2338, 0.2338, 0.3747]], "relaxed_in": "r²SCAN+rVV10", "starting_structure": "a calculated one from the Alexandria database"}, "values": {"net_doping_per_cm3": [1e+18, 1e+19, 1e+20, 1e+21], "seebeck_coefficient_microvolt_per_K": {"300 K": [540, 346, 168, 60], "600 K": [652, 455, 264, 115], "900 K": [719, 521, 326, 155]}, "seebeck_coefficient_with_scattering_by_density_of_states_microvolt_per_K": {"300 K": [444, 255, 107, 23], "600 K": [566, 370, 186, 53], "900 K": [630, 435, 243, 83]}, "seebeck_coefficient_by_axis_microvolt_per_K": {"a": {"300 K": [539, 344, 168, 61], "600 K": [653, 455, 265, 116], "900 K": [721, 523, 328, 157]}, "c": {"300 K": [545, 349, 168, 59], "600 K": [652, 454, 263, 111], "900 K": [715, 517, 322, 149]}}, "conductivity_over_relaxation_time_1e18_per_ohm_m_s": {"300 K": [0.029, 0.28, 2.7, 23], "600 K": [0.026, 0.26, 2.5, 22], "900 K": [0.023, 0.23, 2.3, 21]}, "conductivity_over_relaxation_time_by_axis_1e18_per_ohm_m_s": {"a": {"300 K": [0.03, 0.3, 2.9, 24], "600 K": [0.027, 0.27, 2.7, 24], "900 K": [0.025, 0.25, 2.4, 22]}, "c": {"300 K": [0.025, 0.25, 2.4, 20], "600 K": [0.023, 0.23, 2.2, 19], "900 K": [0.02, 0.2, 2.0, 18]}}, "undoped_seebeck_coefficient_microvolt_per_K": {"900 K": -628}, "undoped_seebeck_coefficient_with_scattering_by_density_of_states_microvolt_per_K": {"900 K": -856}, "undoped_seebeck_coefficient_by_axis_microvolt_per_K": {"a": {"900 K": -632}, "c": {"900 K": -619}}, "undoped_conductivity_over_relaxation_time_1e18_per_ohm_m_s": {"900 K": 0.00039}, "undoped_conductivity_over_relaxation_time_by_axis_1e18_per_ohm_m_s": {"a": {"900 K": 0.00041}, "c": {"900 K": 0.00033}}, "undoped_carriers_of_each_sign_per_cm3": {"900 K": 2300000000000000.0}, "fermi_level_below_the_valence_band_top_eV": {"300 K": [-0.09, -0.03, 0.05, 0.21], "600 K": [-0.25, -0.13, 0.0, 0.19], "900 K": [-0.43, -0.25, -0.07, 0.16]}, "conductivity_mass_in_electron_masses": {"300 K": [0.99, 0.99, 1.0, 1.2], "600 K": [1.1, 1.1, 1.1, 1.3], "900 K": [1.2, 1.2, 1.2, 1.4]}, "seebeck_mass_in_electron_masses": {"300 K": [1.4, 1.5, 1.6, 2.0], "600 K": [1.7, 1.7, 1.8, 2.1], "900 K": [1.9, 1.9, 1.9, 2.1]}, "highest_power_factor_over_relaxation_time_1e10_W_per_m_K2_s": {"300 K": 8.4, "600 K": 29, "900 K": 50}, "doping_at_that_power_factor_per_cm3": {"300 K": 3e+20, "600 K": 1e+21, "900 K": 1e+21}, "seebeck_coefficient_at_that_power_factor_microvolt_per_K": {"300 K": 107, "600 K": 115, "900 K": 155}, "gap_of_these_bands_eV": 1.55}, "ground_state": {"method": "r²SCAN+rVV10", "program": "dft", "energy_above_hull_meV_per_atom": 29, "magnetic_order": "none"}, "notes_on_the_results": {"notes": ["The bands have a gap of 1.55 eV, against a gap of 1.66 eV without spin–orbit coupling.", "Within 0.3 eV of their top, the valence bands have maxima at Γ (one valley) and at Γ (one valley, 0.03 eV lower).", "The undoped values hang on the gap, and the coefficient above all on the assumption that electrons and holes have the same relaxation time. At 900 K they hold only for a perfect crystal, since a real one's defects can outnumber so few carriers. At 900 K the coefficient can be tens of μV/K off, since the sums count no state over 18 kT from the Fermi level. At 300 and 600 K the gap is too wide for the sums to give them.", "The highest power factor is sought among the dopings of 10¹⁷ to 10²¹ per cm³ that give the coefficient the carriers' own sign, and leave the Fermi level within 0.5 eV of the gap. At 600 and 900 K it is still rising at one of those limits."], "on_the_method": {"known_error": "In our only tests with gaps over 1 eV in r²SCAN, on three oxides and TiCoSb, whose gaps reach 2.2 eV, it fell short of all 14 measured coefficients, typically by a third."}}, "run_times": {"this_property": ["r²SCAN single point, 2 runs (8 atoms): 8 s (75 k-points) and 9 s (200 k-points) on 4 vCPUs (Intel Xeon 6975P-C).", "r²SCAN single point with band energies, 2 runs (8 atoms, 75 k-points): 9 s (bands at 3 k-points) and 15 s (bands at 49 k-points) on 4 vCPUs (Intel Xeon 6975P-C).", "r²SCAN+SOC single point with band energies, 4 runs (8 atoms, 75 k-points): from 12 s (bands at 12 k-points) to 29 s (bands at 68 k-points) on 16 vCPUs (AMD EPYC), summing to 70 s.", "BoltzTraP2, band interpolation and Boltzmann transport (8 atoms, 14 bands, 95 irreducible k-points): 11 s on 4 vCPUs (Intel Xeon).", "BoltzTraP2, band interpolation and search for valleys (8 atoms, 14 bands, 95 irreducible k-points): 8 s on 4 vCPUs (Intel Xeon).", "Together these used 23 vCPU-minutes."]}}